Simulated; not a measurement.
{"formula": "Ge3O4", "space_group": "P4_2/mbc", "property": "electronic permittivity and Born charges", "method": {"name": "HSE06 perturbation theory, with the ions held, on the structure from r²SCAN", "program": "dft", "known_error": "In our tests of HSE06 on 19 crystals without moments, the electronic permittivity was typically 2% from the measured one, and at worst 35% too low."}, "notes": ["The indices and the reflectance, at normal incidence, hold well below the gap and above the vibrations, and the polarisability is by Clausius and Mossotti's relation. A single permittivity is a mean over directions, and the single index and the reflectance follow from the mean electronic permittivity. The principal indices are listed lowest first, and the birefringence is their spread.", "Tensors have x along a and y in the plane of a and b, and a Born tensor is that of the atom at its site's listed position, with a row for each direction of the field. An element's sites are numbered in the structure's order.", "The structure's stability wasn't tested in HSE06.", "The remaining notes are on the crystal's structure and ground state.", "The gap in r²SCAN is typically 20 to 30% too narrow, by our tests."], "caution": "The crystal's structure or ground state is in some doubt; see the notes after the results.", "structure": {"cell": {"a": 8.042, "c": 5.641}, "sites": [["Ge", "4d", 0, 0.5, 0.25], ["Ge", "8h", 0.148, 0.1674, 0], ["O", "8g", 0.3317, 0.8317, 0.25], ["O", "8h", 0.1023, 0.6203, 0]], "relaxed_in": "r²SCAN", "starting_structure": "a guess, made by putting other elements into another crystal's structure, and relaxing or resizing it with learned potentials"}, "values": {"electronic_permittivity": 4.63, "refractive_index": 2.15, "principal_refractive_indices": [2.135, 2.135, 2.185], "birefringence": 0.05, "reflectance_below_the_gap": 0.134, "electronic_polarisability_Å3_per_formula_unit": 11.9, "electronic_permittivity_tensor": [[4.56, 0, 0], [0, 4.56, 0], [0, 0, 4.77]], "born_charges_e": [{"site": "Ge1", "mean": 4.1, "tensor": [[3.97, -0.28, 0], [-0.28, 3.97, 0], [0, 0, 4.37]]}, {"site": "Ge2", "mean": 2.84, "tensor": [[2.92, -0.38, 0], [-0.41, 2.9, 0], [0, 0, 2.69]]}, {"site": "O1", "mean": -2.44, "tensor": [[-2.23, -0.14, 0.83], [-0.14, -2.23, -0.83], [1.11, -1.11, -2.84]]}, {"site": "O2", "mean": -2.45, "tensor": [[-3.52, -0.24, 0], [-0.51, -1.79, 0], [0, 0, -2.04]]}]}, "ground_state": {"method": "r²SCAN", "program": "dft", "energy_above_hull_meV_per_atom": 100, "magnetic_order": "none"}, "notes_on_the_results": {"notes": ["The remaining notes are on the crystal's structure and ground state.", "The crystal's relaxation began in space group Pbam with 28 atoms in the primitive cell, and ended within 0.03 Å of the higher symmetry of space group P4_2/mbc.", "Learned potentials relaxed some other structures of this formula and put them higher, and DFT didn't calculate them, so one may still be lower."]}, "run_times": {"this_property": ["HSE06 single point (28 atoms, 16 k-points): 23 s on 16 vCPUs (AMD EPYC).", "HSE06 DFPT permittivity and Born charges with their ground state (28 atoms, 16 k-points, further k-points of its own for the field's response): 81 s on 32 vCPUs (AMD EPYC).", "Together these used 49 vCPU-minutes."]}}